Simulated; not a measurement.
{"formula": "KAlPo2", "space_group": "I4/mcm", "property": "orbital make-up of the electronic states", "method": {"name": "r²SCAN+rVV10, with Löwdin's projections of the states", "program": "our DFT code", "known_error": "In our tests on 61 crystals, our DFT code and VASP agreed within 0.05 eV on a centre and 1 point on a share nine times in ten, but another choice of orbitals often changes a share by 10 to 60% of itself, and typically moves a centre by 0.1 eV, or by 0.3 for an early metal's d and 0.7 for a metal's p."}, "notes": ["Our DFT code projects the states on free atoms' orbitals, made orthogonal by Löwdin's method, and our own script averages over energy, so counts and shares are approximate.", "A shell's centre is the mean energy of the middle 80% of its filled states, over all its element's atoms, and its marks are the means around their 10% and 90% points. Its count includes its share of the bonds, so a formally empty shell has one too.", "Energies are from the valence-band top, and states are counted down to −17 eV. A shell may have gaps between its marks, so its centre is a mean and needn't be a level. Weight in a distant band can pull a mark far out, and the centre too.", "The shares of the highest filled and the lowest empty state are means over any states that are degenerate with them. Those within 0.3 eV can differ, since a flatter band nearby can outweigh that state.", "These states are calculated without spin–orbit coupling, which would split Po 6p.", "The remaining notes are on the crystal's structure and ground state.", "Nearly all the compounds of Po from which the hull is built are copies of like elements' compounds, so a missing competing phase is likelier than usual.", "Without spin–orbit coupling, the gap in r²SCAN+rVV10 of a compound of Pb, Bi or Po can be far wider than the real one, as it is in PbTe and Bi₂Te₃.", "With spin–orbit coupling a gap in r²SCAN+rVV10 is usually too narrow, so it needn't be nearer the real one than the gap without."], "caution": "Some of these results are doubtful; see the notes after them.", "values": {"filled_shells": {"K 3p": {"electrons_per_atom": 6.0, "centre_eV": -14.2, "lower_mark_eV": -14.4, "upper_mark_eV": -14.1}, "Al 3p": {"electrons_per_atom": 1.8, "centre_eV": -4.03, "lower_mark_eV": -12.3, "upper_mark_eV": -1.1}, "Po 6p": {"electrons_per_atom": 4.6, "centre_eV": -1.69, "lower_mark_eV": -4.2, "upper_mark_eV": -0.5}}, "shares_within_0.3_eV_of_the_valence_band_top_percent": {"Po 6p": 95, "Al 3p": 3, "the rest": 3}, "shares_within_0.3_eV_of_the_conduction_band_bottom_percent": {"Po 6p": 35, "Al 3p": 3, "the rest": 62}, "shares_of_the_highest_filled_state_percent": {"Po 6p": 97, "Al 3p": 1, "the rest": 2}, "shares_of_the_lowest_empty_state_percent": {"Po 6p": 34, "the rest": 66}}, "structure": {"cell": {"a": 8.757, "c": 7.111}, "sites": [["K", "4a", 0, 0, 0.25], ["Al", "4b", 0, 0.5, 0.25], ["Po", "8h", 0.1693, 0.6693, 0]], "relaxed_in": "r²SCAN+rVV10", "starting_structure": "a guess, made by putting other elements into another crystal's structure, with its cell estimated from like compounds, by learned potentials and a fit to DFT's volumes"}, "ground_state": {"method": "r²SCAN+rVV10", "program": "our DFT code", "energy_above_hull_meV_per_atom": 0, "magnetic_order": "none"}, "notes_on_the_results": {"notes": ["The highest energy at which K 3p holds most of the states is −14.01 eV, and the next band begins 0.95 eV above that.", "The rest of the states lies in shells that aren't named, such as most elements' outer s, or in no orbital, as between the atoms. At the conduction-band bottom it is so large that the named shells are a poor description. Most metals' empty p shells aren't projected on, so their neighbours' counts and shares take in part of that weight."]}, "run_times": {"this_property": ["Our DFT code, r²SCAN+rVV10 single point with density of states (8 atoms, 5×5×5 k-mesh, 10×10×10 k-mesh for the density of states): 13 s on 16 vCPUs (AMD EPYC)."]}}